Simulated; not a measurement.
{"formula": "Cs2TeI4Cl2", "space_group": "I4/mmm", "property": "spin–orbit splittings at the band edges", "method": {"name": "r²SCAN with spin–orbit coupling", "program": "dft", "known_error": "In our tests on 11 semiconductors with no atom heavier than tellurium, r²SCAN's split-off energies were typically 5% under the measured ones (in Carrier and Wei, arXiv:cond-mat/0403409), while its gaps are usually too narrow, and its spin splittings have had only one test against measurement (Sakano et al., arXiv:1205.3005)."}, "notes": ["The bands, and so the gap, were made self-consistent with spin–orbit coupling, with no atom moved.", "The crystal has an inversion, which with time reversal keeps every level twofold, so no band's spins are split.", "Coordinates of k are in the reciprocal axes of the conventional cell.", "The remaining notes are on the crystal's structure and ground state.", "The gap of a halide in r²SCAN+rVV10 is typically 25 to 35% too narrow, by our tests.", "With spin–orbit coupling a gap in r²SCAN+rVV10 is usually too narrow, so it needn't be nearer the real one than the gap without."], "values": {"r²SCAN_gap_without_the_coupling_eV": 1.6, "r²SCAN_gap_with_the_coupling_eV": 1.49, "valence_top_at": "zone-boundary point k = (0.5, 0.5, 0.5)", "conduction_bottom_at": "zone-boundary point k = (0.5, 0, 0.5)", "valence_spin_splitting_meV": 0, "valence_spin_splitting_coefficient_α_eV_Å": 0, "conduction_spin_splitting_meV": 0, "conduction_spin_splitting_coefficient_α_eV_Å": 0}, "structure": {"cell": {"a": 8.15, "c": 10.943}, "sites": [["Cs", "4d", 0, 0.5, 0.25], ["Te", "2a", 0, 0, 0], ["I", "8h", 0.2556, 0.2556, 0], ["Cl", "4e", 0, 0, 0.2336]], "relaxed_in": "r²SCAN+rVV10", "starting_structure": "a calculated one from the Open Quantum Materials Database"}, "ground_state": {"method": "r²SCAN+rVV10", "program": "dft", "energy_above_hull_meV_per_atom": 21, "magnetic_order": "none"}, "notes_on_the_results": {"notes": ["Without the coupling, neither edge is a threefold level that lies clear of the other bands, so no split-off energy is given.", "The remaining notes are on the crystal's structure and ground state.", "The crystal's relaxation began in space group I4/m with 9 atoms in the primitive cell, and ended within 0.03 Å of the higher symmetry of space group I4/mmm."]}, "run_times": {"this_property": ["r²SCAN single point, 2 runs (9 atoms): 8 s (3×3×3 k-mesh) and 15 s (5×5×5 k-mesh) on 4 vCPUs (Intel Xeon).", "r²SCAN single point with band energies, 4 runs (9 atoms, 3×3×3 k-mesh): from 11 s (bands at 17 k-points) to 20 s (bands at 40 k-points) on 4 vCPUs (Intel Xeon), summing to 60 s.", "r²SCAN+SOC single point with band energies (9 atoms, 3×3×3 k-mesh, with a search for the band edges over many further k-points): 5 s on 16 vCPUs (AMD EPYC).", "Together these used 6.9 vCPU-minutes."]}}